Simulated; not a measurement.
{"formula": "Y3Al5S12", "space_group": "Ia-3d", "property": "Bader charges", "method": {"name": "r²SCAN, with Bader's analysis of the density", "program": "our DFT code", "known_error": "In our tests on over 100 crystals, our DFT code's and VASP's mean charges of an element differed by 0.01 e in the median, and by about 0.3 e at most, in perchlorates, where our DFT code's match a calculation with all the electrons."}, "notes": ["A Bader charge is not an oxidation state: in a salt it's usually smaller, and in an alloy it also counts how the atoms share the space.", "Our own script averages the atoms' charges, and gives any maximum of the density on a bond between two like atoms of a non-metal or metalloid to those atoms.", "The remaining notes are on the crystal's structure and ground state.", "The gap in r²SCAN is typically 20 to 30% too narrow, by our tests."], "structure": {"cell": {"a": 14.869}, "sites": [["Y", "24c", 0.125, 0, 0.25], ["Al", "16a", 0, 0, 0], ["Al", "24d", 0.375, 0, 0.25], ["S", "96h", 0.0284, 0.0572, 0.6492]], "relaxed_in": "r²SCAN", "starting_structure": "a calculated one from the Alexandria database"}, "values": {"mean_charges_e": {"Y": 2.08, "Al": 2.37, "S": -1.51}, "mean_basin_volumes_Å3": {"Y": 14.7, "Al": 4.9, "S": 28.5}}, "ground_state": {"method": "r²SCAN", "program": "our DFT code", "energy_above_hull_meV_per_atom": 0, "magnetic_order": "none"}, "run_times": {"this_property": ["Our DFT code, r²SCAN single point with Bader charges (80 atoms, 3×3×3 k-mesh): 40 s on 16 vCPUs (AMD EPYC)."]}}